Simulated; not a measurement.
{"formula": "V5W7", "space_group": "C2/m", "property": "plasma frequency and Fermi velocity", "method": {"name": "r²SCAN", "program": "The DFT code and BoltzTraP2 26.3.1", "known_error": "In our tests on 28 metals, its plasma frequencies missed the measured ones by 13% in the median and were mostly too high, most of all in the magnets Fe and FeSn, at 1.7 and 2.6 times the measured."}, "notes": ["BoltzTraP2 interpolated the bands from 6497 irreducible k-points. The sums over the Fermi surface are at 300 K, without spin–orbit coupling. The plasma frequency is Drude's, unscreened. All electrons are taken to have one mean free path λ, which isn't calculated. Correlations that make electrons heavier are left out."], "values": {"plasma_frequency_eV": 6.42, "rms_fermi_velocity_1e5_m_per_s": 6.15, "resistivity_times_mean_free_path_1e-16_ohm_m2": 7.96, "lowest_plasma_frequency_eV": 6.03, "highest_plasma_frequency_eV": 6.86, "resistivity_times_mean_free_path_along_best_axis_1e-16_ohm_m2": 6.85, "resistivity_times_mean_free_path_along_worst_axis_1e-16_ohm_m2": 9.15}, "structure": {"cell": {"a": 13.079, "b": 3.093, "c": 8.751, "beta": 90.22}, "sites": [["V", "2a", 0, 0, 0], ["V", "4i", 0.1667, 0, 0.7475], ["V", "4i", 0.3313, 0, 0.4991], ["W", "2c", 0, 0, 0.5], ["W", "4i", 0.1686, 0, 0.2534], ["W", "4i", 0.3344, 0, 0.001], ["W", "4i", 0.4982, 0, 0.2496]], "relaxed_in": "r²SCAN", "starting_structure": "a calculated one from the Alexandria database"}, "ground_state": {"method": "r²SCAN", "program": "dft", "energy_above_hull_meV_per_atom": 12, "magnetic_order": "none"}, "notes_on_the_results": {"notes": ["The plasma frequency is 6.86 eV along b, 6.34 along a and 6.03 along c, with a root mean square of 6.42. On their own k-mesh, these sums have 0.62 states per eV and atom at the Fermi level.", "The resistivity times λ is 6.85 × 10⁻¹⁶ Ω m² along b, 8.22 at 6° from a and 9.15 at 6° from the normal to the ab plane, with a harmonic mean of 7.96."]}, "run_times": {"this_property": ["r²SCAN single point with band energies, 16 runs (12 atoms, 270 k-points): from 14 s (bands at 128 k-points) to 48 s (bands at 1,083 k-points) on 16 vCPUs (AMD EPYC), summing to 8.0 min.", "BoltzTraP2, band interpolation and Boltzmann transport, 4 runs (12 atoms): from 9 s (12 bands, 128 irreducible k-points) to 32 s (13 bands, 2,321 irreducible k-points) on 4 vCPUs (AMD EPYC), summing to 64 s.", "BoltzTraP2, band interpolation and Boltzmann transport (12 atoms, 13 bands, 6,497 irreducible k-points): 2.0 min on 32 vCPUs (AMD EPYC).", "Together these used 3.3 vCPU-hours."]}}